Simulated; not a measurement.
{"fragment": "I", "formula": "I", "covered_by": "PF3*, 3 in the cell, or 3.0 a nm²", "face": "Rh(111)", "about": "Part of a network of reactions for the thermal atomic layer deposition of Rh on itself. The slab was cut from the crystal at rev-vdW-DF2's lattice (a = 3.811 Å), and is 6.6 Å thick, with its lowest 50% of atoms held. In rev-vdW-DF2's tests of this slab with Cl, CO and an adatom, a finer k-mesh than the energies' moved an energy of adsorption by up to 0.01 eV (0.6%), a wider cell (where the site was the same) by 0.04 eV (2.1%), and more held layers by 0.06 eV (3.0%), where the percentages are of those energies' mean size. The clean slab has no moment in rev-vdW-DF2, but r²SCAN+rVV10 has a magnetic state that is 3 meV an atom lower, which isn't used.", "method": "Plane-wave PAW DFT in our DFT code. rev-vdW-DF2 made the structures and vibrations, from starts that learned potentials proposed, and r²SCAN+rVV10, optB88-vdW and RPBE are single points on those structures. optB88-vdW is close kin to rev-vdW-DF2, so their agreement shows little. RPBE has no dispersion, so it binds large fragments too weakly, to the slab and to each other. A star marks what is adsorbed. Energies are electronic, with no zero-point energy unless they say so. PET-MAD ran with D3 dispersion. The slab is Rh64, with its lowest 32 atoms held, in a cell of 1.01 nm² by 22.5 Å, with a dipole correction. Its k-mesh is 2×2 shifted for structures and 3×3 shifted for energies, which are extrapolated from a Gaussian smearing of 0.2 eV. Each energy had a search for lower electronic states. rev-vdW-DF2's also tested for a magnet, and the other methods have spin only where it found one. In a bond or a structure the slab's atoms are marked (s) and the layer's (l), and z is from the slab's highest atom under the layer alone. Atoms count as bonded within 1.22 times the sum of their covalent radii plus 0.1 Å, and hollows of different stacking aren't told apart. Wavenumbers are with the slab held still, so by the reduced mass the stretch of a bond to one of its atoms is too low, by up to about half where that atom is much the lighter. The layer is held still too, so the stretch of a heavy atom's bond to one of its light atoms can be several times too low. The layer's copies are spectators, and whatever the equation names is added to them. Every structure has that same count, which stay whole on the slab but are arranged anew, and its energy is taken against the layer alone, as its own search arranged it, which needn't be the lowest way. What is added can squeeze the spectators into the rest of a small cell, which can cost more than on a wide face at this coverage. Only a metal atom that is added, bare or in a complex, may bond to spectators, and not if one of its ligands is their like. Any other bond to one counts as another species, and so as another step. Whether such a layer would form, or last at a process's temperature, isn't tested here.", "the_layer_alone_in_rev-vdW-DF2": {"copies_by_their_bonds": {"P to 1 Rh": 3}}, "known_errors": ["Against 9 binding energies of H, O and small molecules on Ru, Rh and Ir, derived from measurements, the mean absolute error was 0.33 eV (29% of the mean size) in rev-vdW-DF2, 0.49 (43%) in r²SCAN+rVV10, 0.33 (29%) in optB88-vdW and 0.29 (25%) in RPBE. In rev-vdW-DF2, all of them were too strong. RPBE's error is mostly that of NH₃ and two alkanes, which it binds too weakly or not at all. In rev-vdW-DF2, 7 differences between them of over 0.2 eV (0.61 on average) were 25% off, and 100% had the right sign. So rev-vdW-DF2 missed our pass mark (0.2 eV and 25%, with differences under 50% off and 85% right in sign). Trends between faces are barely tested. No measured case had a halogen, a precursor or a large ligand, or was on Mo or a compound.", "That check is of clean faces. Among spectators only two values were checked, water's binding among O on Ru and CO's barrier to burning among O on Rh (with 0.44 of a layer, against the measured 0.5), and the mean absolute error was 0.18 eV (20% of the mean size) in rev-vdW-DF2, 0.33 (37%) in r²SCAN+rVV10, 0.18 (21%) in optB88-vdW and 0.27 (30%) in RPBE. These are too few for a pass.", "A lower arrangement may exist. A fragment that is no step's reactant has seldom had such a start.", "Of 161 random states and tops on covered faces, a search twice as long from another seed found one lower by over 0.1 eV for 29 (18%), by 1.12 eV at most, and only a higher one for 25. It found one for 1 of the 2 that had none.", "In 14 random cases with no spin in the narrower cells, VASP's r²SCAN+rVV10 gave the saddles' heights over their two ends within 0.008 eV of this program's on average (1.0% of their mean size), and 0.04 eV at worst."], "search": "The learned potential PET-MAD relaxed 72 starts, and then 32 changes to the lowest. Another learned potential relaxed the lowest again. DFT relaxed 5 of the proposed structures.", "reaction": "I(g) → I*", "its_energy_eV": {"covered": {"rev-vdW-DF2": -3.38, "r²SCAN+rVV10": -3.61, "optB88-vdW": -3.31, "RPBE": -2.5, "range": "1.11 eV, 35% of their mean size (0.30 eV without RPBE)", "signs": "agree"}, "clean": {"rev-vdW-DF2": -3.4, "r²SCAN+rVV10": -3.62, "optB88-vdW": -3.31, "RPBE": -2.64}}, "rise_from_the_clean_face_eV": {"rev-vdW-DF2": 0.02, "r²SCAN+rVV10": 0.01, "optB88-vdW": 0.0, "RPBE": 0.14, "range": "0.14 eV, of values near zero (0.02 eV without RPBE)", "signs": "too near zero to tell"}, "in_rev-vdW-DF2": {"bonded": "I to 3 Rh", "bonded_on_the_clean_face": "I to 3 Rh", "bonds_to_the_slab_Å": {"I1–Rh(s)": [2.64, 2.67, 2.69]}, "bader_charge_e": 0.02, "work_function_eV": {"the_layer_alone": 5.61, "with_it": 5.36}, "wavenumbers_cm-1": "66 74 131", "to_the_nearest_spectators_Å": ["I1–F(l) 3.75", "I1–P(l) 4.33", "I1–F(l) 4.38"], "structure_Å": "I1 0.00 0.00 1.99; Rh(s) -0.04 -1.64 -0.14; Rh(s) -1.43 0.76 -0.14; Rh(s) 1.34 0.76 -0.15; F(l) -2.11 -2.93 2.97; P(l) -4.26 0.80 2.13; F(l) -1.26 4.08 2.94"}, "run_times": ["a search for a fragment's layers with the learned potential PET-MAD (96 atoms): 1,648 s on 16 vCPUs (AMD EPYC).", "anneals by molecular dynamics, and relaxations with a learned potential, and not DFT (76 atoms): 96 s on one shared H100.", "relaxations with a learned potential, and not DFT, 2 runs (76 to 77 atoms): 1 to 5 s each on one shared H100.", "rev-vdW-DF2 relaxation of a slab in our DFT code, 9 runs (76 to 77 atoms): 60 to 265 s each on 16 vCPUs (AMD EPYC, Intel Xeon).", "rev-vdW-DF2 single point on a slab in our DFT code, with a search for lower electronic states, 3 runs (76 to 77 atoms): 48 to 342 s each on 16 vCPUs (AMD EPYC, Intel Xeon).", "a search for a fragment's poses with the learned potential PET-MAD (65 atoms): 43 s on 16 vCPUs (AMD EPYC).", "a search for a fragment's poses among spectators with the learned potential PET-MAD (77 atoms): 212 s on 16 vCPUs (Intel Xeon).", "r²SCAN+rVV10 single point on a slab in our DFT code, with a search for lower electronic states, 2 runs (76 to 77 atoms): 117 to 185 s each on 16 vCPUs (AMD EPYC).", "optB88-vdW single point on a slab in our DFT code, with a search for lower electronic states, 2 runs (76 to 77 atoms): 39 to 45 s each on 16 vCPUs (AMD EPYC).", "RPBE single point on a slab in our DFT code, with a search for lower electronic states, 2 runs (76 to 77 atoms): 44 to 53 s each on 16 vCPUs (AMD EPYC, Intel Xeon).", "rev-vdW-DF2 force constants of an adsorbate by finite differences in our DFT code (77 atoms): 136 s on 16 vCPUs (Intel Xeon)."]}